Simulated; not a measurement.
{"formula": "Ta3Te2Se4", "space_group": "P3m1", "property": "orbital make-up of the electronic states", "method": {"name": "r²SCAN+rVV10, with Löwdin's projections of the states", "program": "our DFT code", "known_error": "In our tests on 61 crystals, our DFT code and VASP agreed within 0.05 eV on a centre and 1 point on a share nine times in ten, but another choice of orbitals often changes a share by 10 to 60% of itself, and typically moves a centre by 0.1 eV, or by 0.3 for an early metal's d and 0.7 for a metal's p."}, "notes": ["Our DFT code projects the states on free atoms' orbitals, made orthogonal by Löwdin's method, and our own script averages over energy, so counts and shares are approximate.", "A shell's centre is the mean energy of the middle 80% of its filled states, over all its element's atoms, and its marks are the means around their 10% and 90% points. Its count includes its share of the bonds, so a formally empty shell has one too.", "Energies are from the Fermi level, and states are counted down to −17 eV. A shell may have gaps between its marks, so its centre is a mean and needn't be a level. Weight in a distant band can pull a mark far out, and the centre too.", "Densities of states are of both spins, and are converged to about 5%, except beside narrow peaks and in dips. Those at the Fermi level are averaged over about 0.1 eV, so beside a steep edge they take in its tail.", "The rest of the states lies in shells that aren't named, such as most elements' outer s, or in no orbital, as between the atoms. Most metals' empty p shells aren't projected on, so their neighbours' counts and shares take in part of that weight.", "These states are calculated without spin–orbit coupling, which would split Se 4p, Ta 5d and Te 5p.", "The remaining notes are on the crystal's structure and ground state.", "The magnetic orders were compared without spin–orbit coupling, which is strong on Ta, and can change which is lowest.", "r²SCAN+rVV10 can give a metal moments that are too large, or that the real one lacks, and can choose the wrong order."], "caution": "The crystal's structure or ground state is in some doubt; see the notes after the results.", "structure": {"cell": {"a": 3.521, "c": 20.744}, "sites": [["Ta", "1a", 0, 0, 0], ["Ta", "1a", 0, 0, 0.3592], ["Ta", "1b", "1/3", "2/3", 0.6705], ["Te", "1b", "1/3", "2/3", 0.0909], ["Te", "1b", "1/3", "2/3", 0.9093], ["Se", "1a", 0, 0, 0.5913], ["Se", "1a", 0, 0, 0.7499], ["Se", "1b", "1/3", "2/3", 0.2798], ["Se", "1b", "1/3", "2/3", 0.4384]], "relaxed_in": "r²SCAN+rVV10", "starting_structure": "a calculated one from the Alexandria database"}, "values": {"filled_shells": {"Ta 5d": {"electrons_per_atom": 3.9, "centre_eV": -2.78, "lower_mark_eV": null, "upper_mark_eV": -0.4}, "Te 5s": {"electrons_per_atom": 1.8, "centre_eV": -11.06, "lower_mark_eV": -12.3, "upper_mark_eV": -6.3}, "Te 5p": {"electrons_per_atom": 4.1, "centre_eV": -2.81, "lower_mark_eV": -5.2, "upper_mark_eV": -0.7}, "Se 4p": {"electrons_per_atom": 4.4, "centre_eV": -3.21, "lower_mark_eV": -5.3, "upper_mark_eV": -1.4}}, "states_at_the_fermi_level_per_eV_per_atom": 0.42, "mean_states_per_eV_per_atom_in_ranges_from_the_fermi_level": {"−1.5 to 0 eV": 0.57, "−0.3 to 0 eV": 0.55, "0 to 0.3 eV": 0.5, "0 to 1.5 eV": 0.22}, "shares_at_the_fermi_level_percent": {"Ta 5d": 69, "Te 5p": 14, "Se 4p": 11, "the rest": 6}, "states_at_the_fermi_level_per_eV_per_atom_of_its_element": {"Ta 5d": 0.87, "Te 5s": 0.005, "Te 5p": 0.26, "Se 4p": 0.11}}, "ground_state": {"method": "r²SCAN+rVV10", "program": "our DFT code", "energy_above_hull_meV_per_atom": 46, "magnetic_order": "antiferromagnetic", "kind_of_order_is_decided_in_this_method": false}, "notes_on_the_results": {"notes": ["Part of Ta 5d lies far down, among the s bands, which pull its lower mark down to −8.0 eV, so that isn't given as a value.", "Within 1.5 eV of the Fermi level the density of states, per eV and atom and averaged over about 0.1 eV, is highest (1.03) at the lower end of that range. Within 1.5 eV of the Fermi level it is lowest (0.016) at +1.30 eV.", "The remaining notes are on the crystal's structure and ground state.", "The crystal lies 46 meV per atom above another structure of this formula, one from our own calculations in space group C2/m.", "The magnetic order is undecided, since the lowest states are too close to rank with confidence.", "Spin–orbit coupling takes the ground state's density of states at the Fermi level from 0.42 to 0.63 per eV per atom. So large a change may come from a sharp peak, and is then unreliable."]}, "run_times": {"this_property": ["Our DFT code, r²SCAN+rVV10 single point with density of states (18 atoms, 432 k-points, 1,323-point k-mesh for the density of states, spin-polarised): 4.1 min on 16 vCPUs (AMD EPYC)."]}}